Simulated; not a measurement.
{"formula": "YPd8", "space_group": "I4/mmm", "property": "optical response and colour of a metal", "method": {"name": "r²SCAN", "program": "dft", "known_error": "In our tests on 21 metals, its reflectance near 633 nm missed the measured one by 4 percentage points in the median, but by 19 to 28 in copper, TiN and AuAl₂, and in an earlier test by 38 in VN."}, "notes": ["The spectrum is that of independent particles, without local fields or spin–orbit coupling. The free electrons' damping isn't calculated, but taken as 0.1 eV. The transitions between bands are smeared by 0.1 eV, and their lifetimes, which would smooth peaks and dips, are left out.", "A reflectance is a flat surface's at normal incidence, and the colour is that of its mirror reflection in daylight. They and ε are means over polarisations. The film is free-standing and has that mean ε, and the sunlight is AM1.5G. The sphere is far smaller than the wavelength, and a value for a range is a mean over photon energy.", "The lowest plasmon is taken as the first energy at which ε₁ rises through zero with an ε₂ under 2, or under 5 if that zero is sharp. The strongest peak of energy loss can lie far higher. Over 8 eV ε₁ often grazes zero, so the plasmon can be many eV wide, and another zero could have counted. Its energy hasn't been tested against measurement."], "values": {"unscreened_plasma_energy_of_free_electrons_eV": 4.73, "least_unscreened_plasma_energy_over_polarisations_eV": 4.67, "polarisation_of_plasmon_and_onset": "none, as they are those of the mean ε", "lowest_plasmon_eV": 8.7, "interband_onset_eV": null, "reflectance_percent": {"450 nm": 47, "550 nm": 56, "633 nm": 62, "650 nm": 63}, "permittivity_at_633_nm": {"ε1": -7.8, "ε2": 16}, "interband_ε2": {"0.5 eV": 60, "0.75 eV": 48, "1 eV": 40, "1.25 eV": 32, "1.5 eV": 25, "2 eV": 16, "3 eV": 13, "5 eV": 6.5}, "plasmonic_quality_−ε1/ε2_at_633_nm": 0.48, "colour_CIELAB": {"L*": 80, "a*": 1, "b*": 9, "C*": 9}, "sunlight_absorbed_by_an_opaque_piece_percent": 36, "daylight_through_a_10_nm_film_percent": 29, "width_of_hyperbolic_range_eV": 0.0, "absorption_of_a_small_sphere_in_water_um2_per_um3": {"400 to 700 nm": 19, "700 to 1350 nm": 4.6}, "mean_interband_ε2_from_800_to_2500_nm": 40}, "structure": {"cell": {"a": 8.48, "c": 3.988}, "sites": [["Y", "2a", 0, 0, 0], ["Pd", "8h", 0.3291, 0.3291, 0], ["Pd", "8i", 0.3365, 0, 0]], "relaxed_in": "r²SCAN", "starting_structure": "a calculated one from the Alexandria database"}, "ground_state": {"method": "r²SCAN", "program": "dft", "energy_above_hull_meV_per_atom": 3, "magnetic_order": "none"}, "notes_on_the_results": {"notes": ["The free electrons' plasma energy is 4.73 eV (4.7 across c and 4.9 along c). With the transitions between bands, the lowest plasmon lies at 8.70 eV, where the mean ε₁ rises through zero and ε₂, with the free electrons' part, is 1.8.", "The mean ε₂ of the transitions between bands is already over 1 at 0.3 eV, the lowest energy that is looked at, so no onset is given. A clear window, in which it stays under 1 just above the plasmon, is looked for only where the plasmon lies under 5 eV.", "At 633 nm, depending on the polarisation, it reflects 59% across c and 66% along c, a contrast of 7 points.", "The absorption of a small sphere of it in water has no strong, clear peak between 0.5 and 5 eV, but rises to 83 μm² per μm³ by 5 eV. The sphere's plasmon needs ε₁ near −3.5 and a small ε₂.", "From 2.82 eV to 3.07 eV, ε₁ is negative for one polarisation and positive for another. But to count as hyperbolic it has to be larger in size than ε₂ in both, and no such range is 0.05 eV wide. Within that stretch it comes nearest at 2.90 eV, where ε is −1.2 + 12i across c and 1.2 + 12i along c."]}, "run_times": {"this_property": ["r²SCAN single point with independent-particle optics (9 atoms, 375 k-points, 170 bands, k·p interpolation between the k-points): 1.9 min on 4 vCPUs (AMD EPYC)."]}}